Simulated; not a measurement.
{"formula": "La2CoGe", "space_group": "P2_1/m", "property": "plasma frequency and Fermi velocity", "method": {"name": "r²SCAN", "program": "The DFT code and BoltzTraP2 26.3.1", "known_error": "In our tests on 28 metals, its plasma frequencies missed the measured ones by 13% in the median and were mostly too high, most of all in the magnets Fe and FeSn, at 1.7 and 2.6 times the measured."}, "notes": ["BoltzTraP2 interpolated the bands from 736 irreducible k-points. The sums over the Fermi surface are at 300 K, without spin–orbit coupling. The plasma frequency is Drude's, unscreened. All electrons are taken to have one mean free path λ, which isn't calculated. Correlations that make electrons heavier are left out.", "The remaining notes are on the crystal's structure and ground state.", "r²SCAN puts the magnetic metals Cr, Fe and Co too low in energy beside many of their compounds, so one that has been made can seem unstable, most of all where that element is among its competing phases."], "structure": {"cell": {"a": 5.989, "b": 4.487, "c": 7.997, "beta": 104.93}, "sites": [["La", "2e", 0.2494, 0.25, 0.456], ["La", "2e", 0.2363, 0.25, 0.9122], ["Co", "2e", 0.4893, 0.25, 0.2591], ["Ge", "2e", 0.6862, 0.25, 0.797]], "relaxed_in": "r²SCAN", "starting_structure": "a calculated one from the Alexandria database"}, "values": {"plasma_frequency_eV": 2.14, "rms_fermi_velocity_1e5_m_per_s": 2.51, "resistivity_times_mean_free_path_1e-16_ohm_m2": 28.7, "lowest_plasma_frequency_eV": 1.41, "highest_plasma_frequency_eV": 2.74, "resistivity_times_mean_free_path_along_best_axis_1e-16_ohm_m2": 17.7, "resistivity_times_mean_free_path_along_worst_axis_1e-16_ohm_m2": 62.3}, "ground_state": {"method": "r²SCAN", "program": "dft", "energy_above_hull_meV_per_atom": 161, "magnetic_order": "none"}, "notes_on_the_results": {"notes": ["The plasma frequency is 2.74 eV along b, 2.06 at 6° from c and 1.41 at 6° from the normal to the bc plane, with a root mean square of 2.14. On their own k-mesh, these sums have 0.72 states per eV and atom at the Fermi level.", "The resistivity times λ is 17.7 × 10⁻¹⁶ Ω m² along b, 31.3 along c and 62.3 normal to the bc plane, with a harmonic mean of 28.7."]}, "run_times": {"this_property": ["r²SCAN single point with band energies, 5 runs (8 atoms, 240 k-points): from 16 s (bands at 104 k-points) to 38 s (bands at 276 k-points) on 16 vCPUs (Intel Xeon), summing to 2.4 min.", "BoltzTraP2, band interpolation and Boltzmann transport, 3 runs (8 atoms, 6 bands): from 3 s (104 irreducible k-points) to 4 s (736 irreducible k-points) on 4 vCPUs (Intel Xeon), summing to 10 s.", "Together these used 39 vCPU-minutes."]}}